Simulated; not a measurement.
{"formula": "Cd4ZnS5", "space_group": "R3m", "property": "orbital make-up of the electronic states", "method": {"name": "r²SCAN, with Löwdin's projections of the states", "program": "our DFT code", "known_error": "In our tests on 61 crystals, our DFT code and VASP agreed within 0.05 eV on a centre and 1 point on a share nine times in ten, but another choice of orbitals often changes a share by 10 to 60% of itself, and typically moves a centre by 0.1 eV, or by 0.3 for an early metal's d and 0.7 for a metal's p."}, "notes": ["Our DFT code projects the states on free atoms' orbitals, made orthogonal by Löwdin's method, and our own script averages over energy, so counts and shares are approximate.", "A shell's centre is the mean energy of the middle 80% of its filled states, over all its element's atoms, and its marks are the means around their 10% and 90% points. Its count includes its share of the bonds, so a formally empty shell has one too.", "In our tests against measurement (in arXiv:1505.05245 and arXiv:2007.11150), r²SCAN put the d states of Zn and Cd 1.6 to 3.2 eV too high.", "Energies are from the valence-band top, and states are counted down to −17 eV. A shell may have gaps between its marks, so its centre is a mean and needn't be a level. Weight in a distant band can pull a mark far out, and the centre too.", "The shares of the highest filled and the lowest empty state are means over any states that are degenerate with them. Those within 0.3 eV can differ, since a flatter band nearby can outweigh that state.", "The remaining notes are on the crystal's structure and ground state.", "The gap in r²SCAN is typically 20 to 30% too narrow, by our tests."], "caution": "Some of these results are doubtful; see the notes after them.", "values": {"filled_shells": {"Cd 4d": {"electrons_per_atom": 10.0, "centre_eV": -7.61, "lower_mark_eV": -7.9, "upper_mark_eV": -7.0}, "Zn 3d": {"electrons_per_atom": 10.0, "centre_eV": -6.07, "lower_mark_eV": -6.3, "upper_mark_eV": -5.6}, "S 3p": {"electrons_per_atom": 5.2, "centre_eV": -2.11, "lower_mark_eV": -5.0, "upper_mark_eV": -0.7}}, "shares_within_0.3_eV_of_the_valence_band_top_percent": {"S 3p": 90, "Cd 4d": 7, "Zn 3d": 1, "the rest": 2}, "shares_within_0.3_eV_of_the_conduction_band_bottom_percent": {"S 3p": 8, "the rest": 92}, "shares_of_the_highest_filled_state_percent": {"S 3p": 91, "Cd 4d": 7, "Zn 3d": 1, "the rest": 1}, "shares_of_the_lowest_empty_state_percent": {"the rest": 100}}, "structure": {"cell": {"a": 4.078, "c": 50.371}, "sites": [["Cd", "3a", 0, 0, 0], ["Cd", "3a", 0, 0, 0.1963], ["Cd", "3a", 0, 0, 0.4019], ["Cd", "3a", 0, 0, 0.5981], ["Zn", "3a", 0, 0, 0.7988], ["S", "3a", 0, 0, 0.0503], ["S", "3a", 0, 0, 0.2465], ["S", "3a", 0, 0, 0.4524], ["S", "3a", 0, 0, 0.6484], ["S", "3a", 0, 0, 0.8449]], "relaxed_in": "r²SCAN", "starting_structure": "a calculated one from the Alexandria database"}, "ground_state": {"method": "r²SCAN", "program": "our DFT code", "energy_above_hull_meV_per_atom": 24, "magnetic_order": "none"}, "notes_on_the_results": {"notes": ["The rest of the states lies in shells that aren't named, such as most elements' outer s, or in no orbital, as between the atoms. At the conduction-band bottom it is so large that the named shells are a poor description. Most metals' empty p shells aren't projected on, so their neighbours' counts and shares take in part of that weight."]}, "run_times": {"this_property": ["Our DFT code, r²SCAN single point with density of states (10 atoms, 7×7×7 k-mesh, 16×16×16 k-mesh for the density of states): 61 s on 16 vCPUs (AMD EPYC)."]}}